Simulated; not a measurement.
{"formula": "CoHPO3·H2O", "space_group": "Pca2_1", "property": "effective masses", "method": {"name": "r²SCAN+U+rVV10 without spin–orbit coupling or phonons, as the bare bands' conductivity masses, averaged over each edge's carriers at 300 K", "program": "The DFT code and BoltzTraP2 26.3.1"}, "notes": ["The layers lie in the ac plane.", "A carrier's mass is the harmonic mean over directions.", "The distance to the next band is the least at one k-point, among the states within 0.1 eV of the edge.", "The moments are held in their order, which a real crystal may have lost at 300 K. Another order, even of nearly the same energy, can halve or double a heavy mass.", "Values are capped at 50 mₑ. A heavier mass is only rough, and the interpolation's noise can make it far too light.", "These masses can depend strongly on the U, and with the same U two codes differed by a quarter in one of our tests. Real carriers in such a crystal may hop as small polarons, which are left out.", "Coordinates of k are in the reciprocal axes of the conventional cell.", "The remaining notes are on the crystal's structure and ground state.", "In our tests on oxides, the gap in r²SCAN with a U missed measured ones by 0.5 eV on average, and was about as often too wide as too narrow.", "r²SCAN+U+rVV10 can choose the wrong magnetic order, or give one to a crystal that really has none."], "caution": "Some of these results are doubtful; see the notes after them.", "values": {"electron_mass_mₑ": 18, "electron_masses_by_direction_mₑ": {"along a": 6.2, "along b": "over 50", "along c": "over 50"}, "electron_mass_within_layers_mₑ": 12, "electron_density_of_states_mass_mₑ": 13, "effective_density_of_conduction_states_at_300_K_per_cm3": 1.2e+21, "conduction_bottom_at": "zone-boundary point k = (0, 0.5, 0)", "distance_to_the_next_conduction_band_of_its_spin_eV": 0.0, "hole_mass_mₑ": 6.6, "hole_masses_by_direction_mₑ": {"along c": 4.1, "along a": 4.7, "along b": "over 50"}, "hole_mass_within_layers_mₑ": 4.4, "hole_density_of_states_mass_mₑ": 11, "effective_density_of_valence_states_at_300_K_per_cm3": 9.2e+20, "valence_top_at": "near k = (0.5, 0.11, 0.41)", "distance_to_the_next_valence_band_of_its_spin_eV": 0.0}, "structure": {"cell": {"a": 8.97, "b": 7.781, "c": 10.087}, "sites": [["Co", "4a", 0.0944, 0.1257, 0], ["Co", "4a", 0.0925, 0.1315, 0.3557], ["H", "4a", 0.0139, 0.7323, 0.1783], ["H", "4a", 0.044, 0.5827, 0.5163], ["H", "4a", 0.0641, 0.4011, 0.2109], ["H", "4a", 0.1307, 0.4686, 0.0059], ["H", "4a", 0.1368, 0.4576, 0.3493], ["H", "4a", 0.2207, 0.742, 0.7594], ["P", "4a", 0.0918, 0.1359, 0.6772], ["P", "4a", 0.2471, 0.7664, 0.8953], ["O", "4a", 0.0068, 0.9625, 0.6757], ["O", "4a", 0.0573, 0.387, 0.0457], ["O", "4a", 0.0596, 0.3857, 0.308], ["O", "4a", 0.1105, 0.8747, 0.4048], ["O", "4a", 0.1126, 0.8646, 0.9511], ["O", "4a", 0.1858, 0.1568, 0.8031], ["O", "4a", 0.1861, 0.1644, 0.5524], ["O", "4a", 0.23, 0.5909, 0.4589]], "relaxed_in": "r²SCAN+U+rVV10 (U = 2.3 eV on Co)", "starting_structure": "a measured one from the Crystallography Open Database"}, "ground_state": {"method": "r²SCAN+U+rVV10", "program": "dft", "energy_above_hull_meV_per_atom": 11, "magnetic_order": "antiferromagnetic"}, "notes_on_the_results": {"notes": ["Electrons, whose edge lies at the zone-boundary point k = (0, 0.5, 0): 6.15 mₑ along a, 1300 along b and over 1300 along c, with a harmonic mean of 18.3. Within the layers the mass runs from 6.15 mₑ along a to over 1300 along c, with a harmonic mean of 12.2, or 11.0 with the heavier counted as 50. Their density-of-states mass, with all bands and valleys, is 13.2 mₑ. At the edge's own wavevector, the next band of its spin lies 0.17 eV higher. Among the states within 0.1 eV of the edge, that vertical distance falls to zero.", "Holes, whose edge lies at a point near k = (0.5, 0.11, 0.41): 4.07 mₑ along c, 4.74 along a and 1000 along b, with a harmonic mean of 6.55. Within the layers the mass runs from 4.07 mₑ along c to 4.74 along a, with a harmonic mean of 4.38. Their density-of-states mass, with all bands and valleys, is 11.0 mₑ. At the edge's own wavevector, the next band of its spin lies 0.02 eV lower. Among the states within 0.1 eV of the edge, that vertical distance falls to zero.", "The remaining notes are on the crystal's structure and ground state.", "The lowest calculated mixture of competing phases rests on the fitted energy of Co, with which that metal's compounds are usually off by 0.1 eV for each of its atoms, and seldom by over 0.3. Alloys and other metal-rich compounds of Co are left out in r²SCAN+U+rVV10, and one of them might lower the mixture."], "on_the_method": {"known_error": "We have no test on magnets or on bands as narrow as its electrons' and holes', whose masses depend strongly on the functional and the U, and whose real carriers often hop as small polarons."}}, "run_times": {"this_property": ["r²SCAN+U+rVV10 single point with band energies, 9 runs (72 atoms, 72 k-points, spin-polarised): from 64 s (bands at 2 k-points) to 10 min (bands at 128 k-points) on 16 vCPUs, summing to 50 min.", "BoltzTraP2, band interpolation and Boltzmann transport (72 atoms, 26 bands, 428 irreducible k-points): 6 s on 4 vCPUs (AMD EPYC).", "Together these used 13 vCPU-hours."]}}